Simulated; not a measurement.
{"formula": "C8H8N2O2S4Zn", "space_group": "P-1", "property": "band gap", "method": {"name": "HSE06, without phonons or spin–orbit coupling, but for the values that name the coupling", "program": "dft", "known_error": ""}, "notes": ["Coordinates of k are in the reciprocal axes of the conventional cell."], "structure": {"cell": {"a": 7.475, "b": 7.546, "c": 11.647, "alpha": 103.56, "beta": 96.14, "gamma": 107.02}, "sites": [["N", "2i", 0.1174, 0.2689, 0.0161], ["N", "2i", 0.238, 0.465, 0.4829], ["H", "2i", 0.0096, 0.9785, 0.7386], ["H", "2i", 0.0565, 0.1551, 0.5706], ["H", "2i", 0.2435, 0.1101, 0.5005], ["H", "2i", 0.2751, 0.1776, 0.6598], ["H", "2i", 0.383, 0.0902, 0.8341], ["H", "2i", 0.4282, 0.149, 0.9937], ["H", "2i", 0.4626, 0.5548, 0.7619], ["H", "2i", 0.4581, 0.335, 0.9233], ["Zn", "2i", 0.1185, 0.4637, 0.2492], ["C", "2i", 0.0147, 0.0705, 0.826], ["C", "2i", 0.0689, 0.7506, 0.9932], ["C", "2i", 0.1685, 0.1709, 0.9149], ["C", "2i", 0.2112, 0.1999, 0.5782], ["C", "2i", 0.2863, 0.4058, 0.5829], ["C", "2i", 0.3128, 0.6554, 0.4949], ["C", "2i", 0.3706, 0.187, 0.9161], ["C", "2i", 0.4011, 0.5571, 0.6743], ["O", "2i", 0.129, 0.339, 0.382], ["O", "2i", 0.2455, 0.3736, 0.1153], ["S", "2i", 0.1661, 0.648, 0.8808], ["S", "2i", 0.1905, 0.8988, 0.132], ["S", "2i", 0.2827, 0.7577, 0.3816], ["S", "2i", 0.4467, 0.7708, 0.6364]], "relaxed_in": "r²SCAN+rVV10", "starting_structure": "a measured one from the Crystallography Open Database"}, "values": {"band_gap_eV": 3.85, "gap_type": "indirect", "valence_top_at": "zone-boundary point k = (0, 0.5, 0)", "conduction_bottom_at": "Γ", "least_direct_gap_eV": 3.9, "least_direct_gap_at": "zone-boundary point k = (0.5, −0.5, 0)", "band_gap_with_spin_orbit_eV": 3.85}, "ground_state": {"method": "r²SCAN+rVV10", "program": "dft", "energy_above_hull_meV_per_atom": 345, "band_gap_eV": 3.06, "magnetic_order": "none"}, "notes_on_the_results": {"notes": ["Spin–orbit coupling doesn't change the gap in r²SCAN on this structure, and so is taken not to change HSE06's."]}, "run_times": {"this_property": ["HSE06 single point with band energies (50 atoms, 12 k-points, bands at 9 k-points): 50 s on 32 vCPUs (Intel Xeon).", "r²SCAN single point, 2 runs (50 atoms): 9 s (18 k-points) and 17 s (75 k-points) on 16 vCPUs.", "r²SCAN single point with band energies, 3 runs (50 atoms, 18 k-points): from 14 s (bands at 81 k-points) to 27 s (bands at 30 k-points) on 16 vCPUs, summing to 66 s.", "r²SCAN+SOC single point with band energies (50 atoms, 18 k-points, with a search for the band edges over many further k-points): 42 s on 16 vCPUs (Intel Xeon).", "Together these used 62 vCPU-minutes.", "Of these, the runs added for a study of the band edges with spin–orbit coupling (methods run: r²SCAN, r²SCAN+SOC) used 36 vCPU-minutes.", "A calculation may also rest on runs that weren't added for it."]}}